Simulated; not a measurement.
{"material": "LaAl₀.₂₅Lu₀.₇₅O₃/KTa₀.₅Nb₀.₅O₃ on BaTiO₃(001)", "family": "junctions of perovskite oxides", "design": {"substrate": "BaTiO3", "face": "001", "first": "LaAl0.25Lu0.75O3", "second": "KTa0.5Nb0.5O3"}, "junction": "LaAl₀.₂₅Lu₀.₇₅O₃/KTa₀.₅Nb₀.₅O₃ on BaTiO₃(001)", "structure": "perovskite", "substrate": "BaTiO₃", "face": "(001)", "method": {"program": "dft", "version": "0.2.0 for most permittivities and relaxations of superlattices", "settings": "PAW at 520 eV. Each layer is relaxed in r²SCAN as a strained bulk crystal. Its band edges are those of a dielectric-dependent hybrid, which is PBE0 with its share of exact exchange set once to the inverse of the layer's electronic permittivity in r²SCAN. r²SCAN adds the shifts from a finer k-mesh and from spin–orbit coupling. The potentials at the atoms of an r²SCAN superlattice line up the two layers, whose middles are held while the interfaces relax, and the barriers are the mean of its two interfaces'."}, "check_against_measurements": {"summary": "The barrier for holes was compared with five measured junctions (Schafranek et al., 2011; Treske et al., 2015; Baniecki et al., 2017; Kim et al., 2019; Hoffmann et al., 2026), which are too few for a verdict. Two of the five are photoemission values that their authors think 0.3 and 0.4 eV too small, and two more junctions were left out since laboratories disagree. Its mean error was 0.58 eV in a value, more than the measured values' mean size of 0.34 eV, and 0.43 eV in a change between two junctions, which beats predicting no change (0.73 eV) only through one of the five. Two barriers calculated as 1.1 eV were measured as 0.16 and 0.30 eV, and one calculated as −0.54 eV as 0.15 eV. HSE06, which hadn't been chosen beforehand, did better on the same five, with 0.37 eV in a value and 0.16 eV in a change. The barrier for electrons did worse than predicting no change, with a mean error of 1.2 eV on six junctions, whose values were derived from valence offsets and gaps, or from tunnelling fits that their authors call underestimates (Kim et al., 2017 and 2019; Cho et al., 2021). Alloys and the gaps are unchecked.", "properties": {"barrier for holes": {"bar": "missed, with too few cases, an error in a change of 0.43 eV, against a bar of 0.35 and 0.73 for predicting no change, and an error in a value of 0.58 eV, against a bar of 0.17", "least_change_taken_as_resolved": "0.75 eV"}}, "failed": {"barrier for electrons": "an error in a change of 0.83 eV, against a bar of 0.13 and 0.27 for predicting no change"}}, "warnings": "An alloy is one small ordered cell, the interfaces are undoped, and the atoms don't vibrate. Whether a layer could be grown, or would relax its strain, separate or take another structure, is untested. Each bulk layer keeps a centre of inversion, so a ferroelectric is calculated unpolarised. The superlattice's free planes can polarise. In five junctions with a titanate, barring their moves in the plane changed the r²SCAN line-up by up to 0.05 eV. Relaxed in the DFT code's r²SCAN, eleven alloys' lattice constants lay from 0.1% below to 0.8% above the interpolated ones, so an alloy's strains can be out by that much. Two B cations in equal amounts are in rock-salt order, whose gap may be far from a random alloy's. The layers share an AO plane at one interface and a BO₂ plane at the other, and the barriers are the mean of the two. Those planes leave no charge even where the cations' valences differ, so any electron gas is left out.", "definitions": "The barrier for electrons is the second layer's conduction edge less the first's, and that for holes is the first's valence edge less the second's. Of the four methods, the last is the result, and the only one that the check against measurements speaks of. The substrate only sets the lattice in the plane. Strain is positive under tension, against a lattice that in an alloy is interpolated linearly between calculated ones.", "barriers_from_the_first_layer_into_the_second_eV": {"r²SCAN": {"electrons": -2.968, "holes": 0.852}, "HSE06": {"electrons": -3.364, "holes": 0.464}, "dielectric-dependent hybrid": {"electrons": -3.452, "holes": 0.254}, "that hybrid with spin–orbit coupling": {"electrons": -3.536, "holes": 0.467}}, "calculated_alignment": "staggered (type II)", "layers": [{"material": "LaAl₀.₂₅Lu₀.₇₅O₃", "is_an_ordered_model_of_an_alloy": true, "strains_along_the_cell_vectors_in_the_plane_percent": [-2.22, -2.22], "principal_strains_in_the_plane_percent": [-2.22, -2.22], "strain_along_the_growth_percent": 3.22, "mean_bonds_A": {"Al–O": 1.968, "Lu–O": 2.177}, "warning": "The spin–orbit shift of a valence edge with Lu 4f in it is r²SCAN's, and is too large. In LaLuO₃ the DFT code gives 0.21 eV in r²SCAN, and 0.04 eV in the hybrid itself.", "mean_B_O_B_angles_degrees": {"in the plane": 145.9, "across the plane": 148.9}, "electronic_permittivity_r2scan": 4.4, "share_of_exact_exchange": 0.227, "orbitals_of_the_edges_r2scan": {"valence": {"O 2p": 0.634, "Lu 5p": 0.009, "Lu 4f": 0.33, "La 5d": 0.017, "La 4f": 0.006}, "conduction": {"O 2s": 0.006, "O 2p": 0.038, "Lu 5d": 0.238, "La 5d": 0.211, "La 4f": 0.502}}, "gap_eV": {"r²SCAN": 4.357, "HSE06": 6.058, "dielectric-dependent hybrid": 6.568, "that hybrid with spin–orbit coupling": 6.355}, "structure_before_relaxing_A": {"symbols": ["O", "O", "O", "O", "O", "O", "O", "O", "O", "O", "O", "O", "Al", "Lu", "Lu", "Lu", "La", "La", "La", "La"], "cell": [[5.649, 0.0, 0.0], [0.0, 5.649, 0.0], [0.0, 0.0, 8.280576]], "positions": [[1.271025, 1.553475, -0.207012], [4.095525, 1.271025, 0.207012], [1.553475, 4.377975, -0.207012], [4.377975, 4.095525, 0.207012], [0.282453, 0.0, 2.070144], [2.542047, 2.8245, 2.070144], [1.271025, 1.553475, 4.3473], [4.095525, 1.271025, 3.933276], [1.553475, 4.377975, 4.3473], [4.377975, 4.095525, 3.933276], [-0.282453, 0.0, 6.210432], [3.106953, 2.8245, 6.210432], [0.0, 0.0, 0.0], [2.8245, 2.8245, 0.0], [0.0, 0.0, 4.140288], [2.8245, 2.8245, 4.140288], [2.8245, 0.0, 2.070144], [0.0, 2.8245, 2.070144], [2.8245, 0.0, 6.210432], [0.0, 2.8245, 6.210432]]}, "structure_after_relaxing_A": {"symbols": ["O", "O", "O", "O", "O", "O", "O", "O", "O", "O", "O", "O", "Al", "Lu", "Lu", "Lu", "La", "La", "La", "La"], "cell": [[5.649, 0.0, 0.0], [0.0, 5.649, 0.0], [0.068905, -0.007968, 8.433149]], "positions": [[1.177612, 1.516097, 8.042108], [4.155553, 1.128344, 0.391378], [1.562352, 4.512688, 8.041771], [4.540293, 4.124935, 0.391041], [0.573749, 0.161393, 1.979199], [2.276924, 2.999247, 2.093171], [1.100535, 1.750791, 4.774697], [3.926475, 1.063553, 3.642324], [1.79143, 4.57748, 4.790825], [4.61737, 3.890241, 3.658452], [5.144157, -0.169361, 6.45395], [3.440981, 2.641785, 6.339978], [-0.0, -0.0, -0.0], [2.8245, 2.8245, 0.0], [0.034453, -0.003984, 4.216575], [2.858953, 2.820516, 4.216575], [2.921815, -0.201266, 2.006343], [-0.045339, 2.589288, 1.997217], [2.79609, 0.193299, 6.426806], [0.114244, 3.051745, 6.435932]]}}, {"material": "KTa₀.₅Nb₀.₅O₃", "is_an_ordered_model_of_an_alloy": true, "strains_along_the_cell_vectors_in_the_plane_percent": [0.04, 0.04], "principal_strains_in_the_plane_percent": [0.04, 0.04], "strain_along_the_growth_percent": -0.0, "mean_bonds_A": {"Ta–O": 1.995, "Nb–O": 1.998}, "mean_B_O_B_angles_degrees": {"in the plane": 180.0, "across the plane": 180.0}, "electronic_permittivity_r2scan": 5.31, "share_of_exact_exchange": 0.188, "orbitals_of_the_edges_r2scan": {"valence": {"O 2p": 1.0}, "conduction": {"Ta 5d": 0.425, "Nb 4d": 0.57}}, "gap_eV": {"r²SCAN": 2.241, "HSE06": 3.157, "dielectric-dependent hybrid": 3.37, "that hybrid with spin–orbit coupling": 3.287}, "structure_before_relaxing_A": {"symbols": ["O", "O", "O", "O", "O", "O", "O", "O", "O", "O", "O", "O", "Ta", "Nb", "Nb", "Ta", "K", "K", "K", "K"], "cell": [[5.649, 0.0, 0.0], [0.0, 5.649, 0.0], [0.0, 0.0, 7.984303]], "positions": [[1.271025, 1.553475, -0.199609], [4.095525, 1.271025, 0.199609], [1.553475, 4.377975, -0.199609], [4.377975, 4.095525, 0.199609], [0.282448, 0.0, 1.996076], [2.542052, 2.8245, 1.996076], [1.271025, 1.553475, 4.191761], [4.095525, 1.271025, 3.792543], [1.553475, 4.377975, 4.191761], [4.377975, 4.095525, 3.792543], [-0.282448, 0.0, 5.988228], [3.106948, 2.8245, 5.988228], [0.0, 0.0, 0.0], [2.8245, 2.8245, 0.0], [0.0, 0.0, 3.992152], [2.8245, 2.8245, 3.992152], [2.8245, 0.0, 1.996076], [0.0, 2.8245, 1.996076], [2.8245, 0.0, 5.988228], [0.0, 2.8245, 5.988228]]}, "structure_after_relaxing_A": {"symbols": ["O", "O", "O", "O", "O", "O", "O", "O", "O", "O", "O", "O", "Ta", "Nb", "Nb", "Ta", "K", "K", "K", "K"], "cell": [[5.649, 0.0, 0.0], [0.0, 5.649, 0.0], [3e-05, 0.0, 7.985629]], "positions": [[1.411194, 1.411136, 7.985633], [4.237865, 1.411167, -3e-06], [1.411165, 4.237833, 7.985632], [4.237836, 4.237864, -4e-06], [-4e-06, 6e-06, 1.994929], [2.824519, 2.824506, 1.997886], [1.413379, 1.413333, 3.992811], [4.235679, 1.413364, 3.992819], [1.413351, 4.235636, 3.99281], [4.23565, 4.235667, 3.992818], [5.649033, -6e-06, 5.9907], [2.824511, 2.824494, 5.987743], [-0.0, -0.0, 0.0], [2.8245, 2.8245, 0.0], [1.5e-05, -0.0, 3.992814], [2.824515, 2.8245, 3.992814], [2.824502, -2e-06, 1.996405], [1.3e-05, 2.824498, 1.996409], [2.824528, 2e-06, 5.989224], [1.7e-05, 2.824502, 5.989219]]}}], "superlattice": {"thicknesses_A": {"KTa₀.₅Nb₀.₅O₃": 22.0, "LaAl₀.₂₅Lu₀.₇₅O₃": 27.4}, "atoms_held": [1, 3, 6, 8, 11, 14, 17, 20, 23, 26, 29, 31, 34, 36, 39, 42, 45, 48, 51, 53, 56, 59, 63, 66, 70, 73, 76, 79, 82, 85, 89, 92, 95, 98, 102, 105, 108, 111, 115, 118], "structure_before_relaxing_A": {"symbols": ["O", "O", "O", "O", "O", "O", "O", "O", "O", "O", "O", "O", "O", "O", "O", "O", "O", "O", "O", "O", "O", "O", "O", "O", "O", "O", "O", "O", "O", "O", "O", "O", "O", "Ta", "Ta", "Ta", "Nb", "Nb", "Nb", "Nb", "Nb", "Ta", "Ta", "Ta", "K", "K", "K", "K", "K", "K", "K", "K", "K", "K", "K", "O", "O", "O", "O", "O", "O", "O", "O", "O", "O", "O", "O", "O", "O", "O", "O", "O", "O", "O", "O", "O", "O", "O", "O", "O", "O", "O", "O", "O", "O", "O", "O", "O", "O", "O", "O", "O", "O", "O", "Al", "Al", "Al", "Lu", "Lu", "Lu", "Lu", "Lu", "Lu", "Lu", "Lu", "Lu", "Lu", "La", "La", "La", "La", "La", "La", "La", "La", "La", "La", "La", "La", "La"], "cell": [[5.649, 0.0, 0.0], [0.0, 5.649, 0.0], [0.224024, -0.025896, 49.368214]], "positions": [[1.411164, 1.411136, 4e-06], [1.411194, 1.411136, 7.985633], [1.411224, 1.411136, 15.971262], [4.237895, 1.411167, 7.985626], [4.237925, 1.411167, 15.971255], [1.411135, 4.237833, 3e-06], [1.411165, 4.237833, 7.985632], [1.411195, 4.237833, 15.971261], [4.237866, 4.237864, 7.985625], [4.237896, 4.237864, 15.971254], [5.648996, 6e-06, 1.994929], [5.649026, 6e-06, 9.980558], [5.649056, 6e-06, 17.966187], [2.824519, 2.824506, 1.997886], [2.824549, 2.824506, 9.983515], [2.824579, 2.824506, 17.969144], [1.413379, 1.413333, 3.992811], [1.413409, 1.413333, 11.97844], [1.413439, 1.413333, 19.964069], [4.235679, 1.413364, 3.992819], [4.235709, 1.413364, 11.978448], [4.235739, 1.413364, 19.964077], [1.413351, 4.235636, 3.99281], [1.413381, 4.235636, 11.978439], [1.413411, 4.235636, 19.964068], [4.23565, 4.235667, 3.992818], [4.23568, 4.235667, 11.978447], [4.23571, 4.235667, 19.964076], [5.649033, -6e-06, 5.9907], [5.649063, -6e-06, 13.976329], [2.824511, 2.824494, 5.987743], [2.824541, 2.824494, 13.973372], [2.824571, 2.824494, 21.959001], [0.0, -0.0, 0.0], [5.64903, -0.0, 7.985629], [5.64906, -0.0, 15.971258], [2.82453, 2.8245, 7.985629], [2.82456, 2.8245, 15.971258], [5.649015, -0.0, 3.992814], [5.649045, -0.0, 11.978443], [5.649075, -0.0, 19.964072], [2.824515, 2.8245, 3.992814], [2.824545, 2.8245, 11.978443], [2.824575, 2.8245, 19.964072], [2.824502, -2e-06, 1.996405], [2.824532, -2e-06, 9.982034], [2.824562, -2e-06, 17.967663], [5.649013, 2.824498, 1.996409], [5.649043, 2.824498, 9.982038], [5.649073, 2.824498, 17.967667], [2.824528, 2e-06, 5.989224], [2.824558, 2e-06, 13.974853], [5.649017, 2.824502, 5.989219], [5.649047, 2.824502, 13.974848], [5.649077, 2.824502, 21.960477], [1.126016, 1.522073, 23.677726], [1.194921, 1.514105, 32.110875], [1.263826, 1.506137, 40.544024], [4.172862, 1.126352, 24.460145], [4.241767, 1.118384, 32.893294], [4.310672, 1.110416, 41.326443], [4.155553, 1.128344, 0.391378], [1.510756, 4.518664, 23.677389], [1.579661, 4.510696, 32.110538], [1.648566, 4.502728, 40.543687], [4.557602, 4.122943, 24.459808], [4.626507, 4.114975, 32.892957], [4.695412, 4.107007, 41.326106], [4.540293, 4.124935, 0.391041], [0.591058, 0.159401, 26.047966], [0.659963, 0.151433, 34.481115], [0.728868, 0.143465, 42.914264], [2.294233, 2.997255, 26.161938], [2.363138, 2.989287, 34.595087], [2.432043, 2.981319, 43.028236], [1.117844, 1.748799, 28.843464], [1.186749, 1.740831, 37.276613], [1.255654, 1.732863, 45.709762], [3.943784, 1.061561, 27.711091], [4.012689, 1.053593, 36.14424], [4.081594, 1.045625, 44.577389], [1.808739, 4.575488, 28.859592], [1.877644, 4.56752, 37.292741], [1.946549, 4.559552, 45.72589], [4.634679, 3.888249, 27.727219], [4.703584, 3.880281, 36.160368], [4.772489, 3.872313, 44.593517], [5.092561, 5.485615, 22.089568], [5.161466, 5.477647, 30.522717], [5.230371, 5.469679, 38.955866], [5.299276, 5.461711, 47.389015], [3.45829, 2.639793, 30.408745], [3.527195, 2.631825, 38.841894], [3.5961, 2.623857, 47.275043], [5.666309, -0.001992, 24.068767], [5.735214, -0.00996, 32.501916], [5.804119, -0.017928, 40.935065], [2.841809, 2.822508, 24.068767], [2.910714, 2.81454, 32.501916], [2.979619, 2.806572, 40.935065], [2.8245, 2.8245, -0.0], [5.700762, -0.005976, 28.285342], [5.769667, -0.013944, 36.718491], [5.838572, -0.021912, 45.15164], [2.876262, 2.818524, 28.285342], [2.945167, 2.810556, 36.718491], [3.014072, 2.802588, 45.15164], [2.939124, 5.445742, 26.07511], [3.008029, 5.437774, 34.508259], [3.076934, 5.429806, 42.941408], [5.62097, 2.587296, 26.065984], [5.689875, 2.579328, 34.499133], [5.75878, 2.57136, 42.932282], [2.744494, 0.199275, 22.062424], [2.813399, 0.191307, 30.495573], [2.882304, 0.183339, 38.928722], [2.951209, 0.175371, 47.361871], [5.780553, 3.049753, 30.504699], [0.200458, 3.041785, 38.937848], [0.269363, 3.033817, 47.370997]]}, "structure_after_relaxing_A": {"symbols": ["O", "O", "O", "O", "O", "O", "O", "O", "O", "O", "O", "O", "O", "O", "O", "O", "O", "O", "O", "O", "O", "O", "O", "O", "O", "O", "O", "O", "O", "O", "O", "O", "O", "Ta", "Ta", "Ta", "Nb", "Nb", "Nb", "Nb", "Nb", "Ta", "Ta", "Ta", "K", "K", "K", "K", "K", "K", "K", "K", "K", "K", "K", "O", "O", "O", "O", "O", "O", "O", "O", "O", "O", "O", "O", "O", "O", "O", "O", "O", "O", "O", "O", "O", "O", "O", "O", "O", "O", "O", "O", "O", "O", "O", "O", "O", "O", "O", "O", "O", "O", "O", "Al", "Al", "Al", "Lu", "Lu", "Lu", "Lu", "Lu", "Lu", "Lu", "Lu", "Lu", "Lu", "La", "La", "La", "La", "La", "La", "La", "La", "La", "La", "La", "La", "La"], "cell": [[5.649, 0.0, 0.0], [0.0, 5.649, 0.0], [0.224024, -0.025896, 49.368214]], "positions": [[1.106884, 1.527701, -0.499475], [1.411194, 1.411136, 7.985633], [1.378206, 1.411885, 15.959008], [4.237895, 1.411167, 7.985626], [4.200019, 1.409576, 15.995282], [1.512738, 4.509778, -0.544301], [1.411165, 4.237833, 7.985632], [1.37945, 4.227152, 15.951613], [4.237866, 4.237864, 7.985625], [4.197742, 4.230333, 15.99224], [5.781548, 0.017417, 1.934485], [5.649026, 6e-06, 9.980558], [5.688367, -0.024601, 17.964078], [2.710069, 2.866713, 2.119309], [2.824549, 2.824506, 9.983515], [2.727891, 2.817426, 17.981307], [1.406647, 1.415626, 4.064547], [1.413409, 1.413333, 11.97844], [1.436658, 1.360765, 20.121573], [4.242985, 1.422613, 3.984821], [4.235709, 1.413364, 11.978448], [4.198406, 1.366458, 19.860345], [1.400162, 4.260569, 4.063076], [1.413381, 4.235636, 11.978439], [1.479706, 4.280257, 20.167098], [4.248443, 4.264564, 3.986064], [4.23568, 4.235667, 11.978447], [4.241092, 4.201519, 19.910787], [5.629294, 0.004137, 5.995257], [5.649063, -6e-06, 13.976329], [2.837858, 2.845859, 6.02302], [2.824541, 2.824494, 13.973372], [3.02801, 2.676345, 21.879877], [-0.088633, 0.003716, -0.001329], [5.64903, 0.0, 7.985629], [5.720574, 0.003768, 15.994256], [2.82453, 2.8245, 7.985629], [2.886031, 2.82982, 15.952165], [5.668714, -0.089116, 4.036784], [5.649045, 0.0, 11.978443], [5.57796, 0.068121, 20.037676], [2.826053, 2.729419, 4.003168], [2.824545, 2.8245, 11.978443], [2.814433, 2.895124, 19.95051], [2.826912, -0.044098, 2.072304], [2.824532, -2e-06, 9.982034], [2.816813, 0.012417, 17.948247], [5.629949, 2.772532, 2.065424], [5.649043, 2.824498, 9.982038], [5.650952, 2.833673, 17.959617], [2.8313, -0.020673, 6.015938], [2.824558, 2e-06, 13.974853], [5.647075, 2.801951, 6.014926], [5.649047, 2.824502, 13.974848], [5.683052, 2.893048, 22.109401], [1.348199, 1.36988, 23.829268], [1.194921, 1.514105, 32.110875], [1.262582, 1.506304, 40.527135], [4.294482, 1.156488, 24.360468], [4.241767, 1.118384, 32.893294], [4.300661, 1.114113, 41.291205], [3.993199, 1.059608, 0.006811], [1.599748, 4.526013, 23.749408], [1.579661, 4.510696, 32.110538], [1.640496, 4.499868, 40.526076], [4.578859, 4.196926, 24.442305], [4.626507, 4.114975, 32.892957], [4.682314, 4.110293, 41.306156], [4.591596, 3.993733, 0.005526], [0.591263, 0.124991, 26.091293], [0.659963, 0.151433, 34.481115], [0.702704, 0.131654, 42.835897], [2.347998, 3.019259, 26.147924], [2.363138, 2.989287, 34.595087], [2.437655, 2.979295, 42.980944], [1.163757, 1.736071, 28.852126], [1.186749, 1.740831, 37.276613], [1.275167, 1.728278, 45.612622], [3.959917, 1.062136, 27.68759], [4.012689, 1.053593, 36.14424], [4.099119, 1.047649, 44.498985], [1.816218, 4.56529, 28.874506], [1.877644, 4.56752, 37.292741], [2.044823, 4.642906, 45.487138], [4.695912, 3.861253, 27.742012], [4.703584, 3.880281, 36.160368], [4.868946, 3.795141, 44.654456], [5.362165, 5.649989, 21.919598], [5.165097, 5.483362, 30.524894], [5.230371, 5.469679, 38.955866], [5.35733, 5.493376, 47.224325], [3.475346, 2.641571, 30.409075], [3.527195, 2.631825, 38.841894], [3.530959, 2.640489, 47.194399], [5.796489, -0.018076, 24.220041], [5.735214, -0.00996, 32.501916], [5.790266, -0.016335, 40.902074], [2.888129, 2.827051, 24.051086], [2.910714, 2.81454, 32.501916], [2.977794, 2.809121, 40.906221], [2.79873, 2.860836, -0.00657], [5.711681, 0.003574, 28.29959], [5.769667, -0.013944, 36.718491], [5.861246, -0.022535, 45.028515], [2.906901, 2.831493, 28.279296], [2.945167, 2.810556, 36.718491], [3.019076, 2.810679, 45.078215], [2.968727, 5.49412, 26.021438], [3.008029, 5.437774, 34.508259], [3.041375, 5.439762, 42.894667], [5.670899, 2.639552, 26.035069], [5.689875, 2.579328, 34.499133], [5.758436, 2.574065, 42.884693], [2.720521, 0.14643, 22.153187], [2.814368, 0.197939, 30.497245], [2.882304, 0.183339, 38.928722], [2.957987, 0.210334, 47.223639], [5.795106, 3.054198, 30.492803], [0.200458, 3.041785, 38.937848], [0.200426, 3.01276, 47.2221]]}}, "run_times": ["r²SCAN relaxation of a strained layer in the DFT code, 4 runs (20 atoms): 25 to 134 s each on 16 vCPUs (AMD EPYC, Intel Xeon).", "r²SCAN bands and permittivity of a strained layer in the DFT code, 2 runs (20 atoms): 32 to 106 s each on 16 vCPUs (AMD EPYC).", "r²SCAN, HSE06, dielectric-dependent hybrid and spin–orbit levels of a strained layer in the DFT code, 2 runs (20 atoms): 67 to 211 s each on 16 vCPUs (AMD EPYC).", "r²SCAN relaxation of the superlattice (120 atoms): 379 s on 16 vCPUs (Intel Xeon)."]}